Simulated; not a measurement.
{"formula": "FeHfF6", "space_group": "P-1", "property": "altermagnetism and spin splitting", "method": {"name": "r²SCAN+U (U = 2.5 eV on Fe)", "program": "dft", "known_error": "Its classing of a given order agreed with a second analysis for all 137 antiferromagnets in our tests, so it is as sure as the calculated order and structure."}, "notes": ["The values leave out spin–orbit coupling.", "The remaining notes are on the crystal's structure and ground state.", "In our tests on five chlorides and bromides, the gap in r²SCAN with a U was up to 1.5 eV too narrow. We have tested no fluoride, whose gap may be several eV too narrow.", "r²SCAN+U can choose the wrong magnetic order, or give one to a crystal that really has none."], "caution": "The crystal's structure or ground state is in some doubt; see the notes after the results.", "values": {"is_altermagnet": false, "largest_spin_moment_within_a_sphere_μB": 3.49}, "structure": {"cell": {"a": 5.382, "b": 5.456, "c": 5.663, "alpha": 62.07, "beta": 62.1, "gamma": 60.62}, "sites": [["Fe", "1a", 0, 0, 0], ["Hf", "1h", 0.5, 0.5, 0.5], ["F", "2i", 0.1576, 0.3515, 0.745], ["F", "2i", 0.2494, 0.837, 0.2554], ["F", "2i", 0.3538, 0.7474, 0.7413]], "relaxed_in": "r²SCAN+U (U = 2.5 eV on Fe)", "starting_structure": "a calculated one from the Open Quantum Materials Database"}, "ground_state": {"method": "r²SCAN+U", "program": "dft", "energy_above_hull_meV_per_atom": 15, "magnetic_order": "antiferromagnetic"}, "notes_on_the_results": {"notes": ["In the calculated order, spins are parallel out to 5.38 Å, and opposed in all of the Fe–Fe pairs at 5.46 Å and in none at 5.66 Å. The real crystal's pattern can be another.", "It isn't an altermagnet, since a translation takes one spin's atoms to the other's, which makes the two spins' bands the same at every k-point. None of the orders that were searched is one.", "The remaining notes are on the crystal's structure and ground state.", "The crystal's relaxation moved far from the starting structure."]}}